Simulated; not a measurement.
{"formula": "Zr2AlC", "space_group": "P6_3/mmc", "property": "electric field gradients and quadrupole couplings", "method": {"name": "r²SCAN", "program": "dft", "known_error": "In our tests on 74 crystals, 83 quadrupole couplings of various elements lay typically 10% from the measured ones, and within 25% four times in five, though small ones can be far off."}, "notes": ["The gradients are for atoms at rest. Vzz is the tensor's principal value of largest size. A coupling is the size of eQVzz/h, for the isotope's tabulated quadrupole moment Q (Stone, IAEA, INDC(NDS)-0833, 2021)."], "caution": "Some of these results are doubtful; see the notes after them.", "values": {"sites": {"Zr": {"Vzz_1e21_V_per_m2": 4.01, "asymmetry": 0.0, "isotope": "91Zr", "quadrupole_coupling_size_MHz": 17.0, "highest_NQR_line_MHz": 5.11}, "Al": {"Vzz_1e21_V_per_m2": -5.38, "asymmetry": 0.0, "Vzz_axis": "along c", "isotope": "27Al", "quadrupole_coupling_size_MHz": 19.1, "highest_NQR_line_MHz": 5.73}, "C": {"Vzz_1e21_V_per_m2": 0.26, "asymmetry": 0.0}}}, "structure": {"cell": {"a": 3.319, "c": 14.583}, "sites": [["Zr", "4f", "1/3", "2/3", 0.5868], ["Al", "2c", "1/3", "2/3", 0.25], ["C", "2a", 0, 0, 0]], "relaxed_in": "r²SCAN", "starting_structure": "a calculated one from the Materials Project"}, "ground_state": {"method": "r²SCAN", "program": "dft", "energy_above_hull_meV_per_atom": 47, "magnetic_order": "none"}, "notes_on_the_results": {"notes": ["By Löwdin's projections, Al's p orbital along the axis of Vzz holds 1.06 electrons, and the two across it 0.65 each on average. These counts move charge from anions to cations, so they compare only between sites with like neighbours, and to about 0.03 electron. In our tests such counts followed large changes of a gradient, but not always those of about 10%.", "At Zr and C, a coarser mesh of k-points may change the gradient by up to a quarter, or by 0.04 × 10²¹ V/m² where it is small."]}, "run_times": {"this_property": ["r²SCAN single point with electric field gradients (8 atoms, 3,750 k-points): 7 s on 16 vCPUs (AMD EPYC).", "r²SCAN single point with electric field gradients (8 atoms, 1,805 k-points): 8 s on 4 vCPUs (AMD EPYC).", "r²SCAN single point (8 atoms, 900 k-points): 8 s on 4 vCPUs (AMD EPYC).", "Together these used 2.9 vCPU-minutes."]}}